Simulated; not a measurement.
{"formula": "NaSi", "space_group": "C2/c", "property": "effective masses", "method": {"name": "r²SCAN without spin–orbit coupling or phonons, as the bare bands' conductivity masses, averaged over each edge's carriers at 300 K", "program": "The DFT code and BoltzTraP2 26.3.1", "known_error": "In our tests against HSE06 with spin–orbit coupling, r²SCAN's mean masses were 8% off for the electrons of 12 semiconductors and 13% off for the holes of nine, which were mostly too light."}, "notes": ["A carrier's mass is the harmonic mean over directions.", "The distance to the next band is the least at one k-point, among the states within 0.1 eV of the edge.", "Coordinates of k are in the reciprocal axes of the conventional cell.", "The remaining notes are on the crystal's structure and ground state.", "The gap in r²SCAN is typically 20 to 30% too narrow, by our tests."], "caution": "Some of these results are doubtful; see the notes after them.", "structure": {"cell": {"a": 12.096, "b": 6.43, "c": 11.062, "beta": 118.26}, "sites": [["Na", "8f", 0.1348, 0.0907, 0.4563], ["Na", "8f", 0.1455, 0.3358, 0.1439], ["Si", "8f", 0.0644, 0.1973, 0.6912], ["Si", "8f", 0.0951, 0.4557, 0.8583]], "relaxed_in": "r²SCAN", "starting_structure": "a measured one from the Crystallography Open Database"}, "values": {"electron_mass_mₑ": 0.44, "electron_masses_by_direction_mₑ": {"at 9° from [10−1]": 0.34, "along b": 0.5, "at 14° from [101]": 0.55}, "electron_density_of_states_mass_mₑ": 0.77, "effective_density_of_conduction_states_at_300_K_per_cm3": 1.7e+19, "conduction_bottom_at": "near k = (0, 0.11, 0)", "distance_to_the_next_conduction_band_eV": 0.01, "hole_mass_mₑ": 0.76, "hole_masses_by_direction_mₑ": {"along b": 0.3, "along [101]": 1.7, "at 5° from [10−1]": 27}, "hole_density_of_states_mass_mₑ": 3.0, "effective_density_of_valence_states_at_300_K_per_cm3": 1.3e+20, "valence_top_at": "near k = (0.25, 0.5, −0.25)", "distance_to_the_next_valence_band_eV": 0.05}, "ground_state": {"method": "r²SCAN", "program": "dft", "energy_above_hull_meV_per_atom": 0, "magnetic_order": "none"}, "notes_on_the_results": {"notes": ["HSE06 puts the conduction bottom at zone-boundary point k = (1, 0, 0), so the electrons' masses may differ from these."]}, "run_times": {"this_property": ["r²SCAN single point with band energies, 6 runs (16 atoms, 24 k-points): from 9 s (bands at 50 k-points) to 21 s (bands at 284 k-points) on 16 vCPUs, summing to 92 s.", "r²SCAN single point with band energies (16 atoms, 24 k-points, bands at 2 k-points): 8 s on 4 vCPUs (AMD EPYC).", "BoltzTraP2, band interpolation and Boltzmann transport (16 atoms, 6 bands, 731 irreducible k-points): 26 s on 4 vCPUs (AMD EPYC).", "Together these used 27 vCPU-minutes."]}}